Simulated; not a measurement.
{"film": "amorphous In–Ga–Zn oxide (In:Ga:Zn = 1:2:1)", "defect": "one added H", "method": "Plane-wave PAW DFT in VASP 6.6.1, with the potentials In_d, Ga_d_GW, Zn, O and H, at 450 eV, in a periodic amorphous cell of about 72 metal atoms, made self-consistent at the one k-point (¼, ¼, ¼). Each run begins with a rough one in PBEsol, which in a charged cell gives a BRMIX warning, as it starts from neutral atoms. Every run is a single point at a structure that r²SCAN relaxed in our DFT code, in a cell that a learned potential had quenched. A defect's structure is a minimum from a search about one site. It needn't be the lowest there, nor its charge the stable one. The cell has one defect for about 100 O, and a uniform background cancels any charge. Its O are matched to the perfect film's by the least movement, which also names any vacant site, and a distance from the defect is from the nearest of that site and its H. The O K edge is the absorption of X-rays by one O's 1s electron, in the dipole approximation, as the mean of three polarisations. The cell is made self-consistent, without spin, with a whole 1s electron or half of one taken from that O and from the cell, in the meta-GGA r²SCAN or LAK. With that density held, the empty levels are found at four special k-points. A line's energy is its level, plus the cost in total energy of the whole hole in the same functional, plus one constant for each method, which puts crystalline ZnO's highest peak at 537.6 eV, the median of seven published spectra, which span 1.1 eV. Lines are Gaussians, 1 eV wide at half height, and there are no vibrations or excitations of a second electron. Everything is for 528 to 548 eV. The edge is where the cross-section first reaches 0.25 Mb, the mean energy is weighted by it, and a peak is a maximum that stands out by 3% of the highest. An initial-state shift is the depth of r²SCAN's 1s level with no hole, less the mean in the perfect cell. For that, the levels of the half of the atoms that lie furthest from the defect are aligned with the perfect cell's. The O is the hydroxyl's, or at a vacancy the one within 4 Å whose level the vacancy changes most, up or down. It's compared with the O at the same site of the perfect film. A film's spectrum would be the mean over all its O. The initial-state shifts aren't corrected for the charged defect's periodic images or background. In, Ga and Zn count as bonded to O within 2.65, 2.35 and 2.5 Å, and to H within 2.45, 2.2 and 2.25, and H to O within 1.3.", "film's_making": "The film is modelled by 8 cubic, periodic and stoichiometric cells of 171 atoms, with no surface and no hydrogen of their own. A learned potential cooled each from a melt, at 10 K/ps from 1,900 to 700 K, at no pressure. r²SCAN relaxed the cells to zero pressure, though a cube keeps a shear stress of about 1 GPa, and aged them: it put a vacancy (neutral, and +2) or a proton at each O, or a hydride beside each metal atom, relaxed, undid that and relaxed again, and kept any form that was over 0.04 eV lower with no O–O or metal–metal bond. A wider search can still find lower ones. A sputtered or ALD film isn't made so, and its structure may differ.", "known_errors": "At three sites in r²SCAN with a whole hole, a 3×3×3 mesh in place of the four k-points changed the cross-section by 1% on average, and moved the edge and peaks by at most 0.1 eV, though a faint peak can come or go. No larger cell was tried, and no second code has repeated a spectrum.", "lab_check": "Six measured peaks of crystalline β-Ga₂O₃, In₂O₃ and Mg(OH)₂ were compared with our nearest ones. On the scale that we had fixed beforehand, from the highest peaks of ZnO and MgO, r²SCAN's with a whole hole were 1.0 eV off on average, or 30% of the peaks' spacing, which misses our bar of 15%. That matched different peaks of MgO, so after seeing the spectra we set the scale here on ZnO alone. On it the miss is 0.5 eV (15%) with a whole hole in either functional, which is no fresh test. Half a hole does as well on the oxides, but gives no separate first peak in the hydroxide. The heights weren't checked, and we found no measured spectrum of a film like these or of a defect.", "series": "O K edges: added H atoms in amorphous In–Ga–Zn oxide (In:Ga:Zn = 1:2:1)", "cell": {"name": "cell 8, site 164", "atoms_with_no_defect": "In18 Ga36 Zn18 O99", "side_Å": 12.93, "film's_density_g/cm³": 5.66}, "charge": "+1", "hydrogen_is": "a hydroxyl", "atoms_within_4_Å_of_the_defect_or_described_below,_by_their_numbers_in_this_cell,_xyz_in_Å": "H 171: 0.00 0.00 0.00; O 157: 0.47 -0.86 -0.15; O 129: -1.49 1.01 0.20; Zn 59: -0.97 -1.86 -1.20; Ga 23: 0.24 -1.98 1.52; O 160: 1.97 1.59 0.19; In 12: 2.44 -0.49 -0.96; O 100: -1.56 -2.10 0.75; O 131: 0.84 -0.65 2.58; Zn 54: -2.70 -0.43 0.77; O 164: -1.36 -0.46 -2.51; Zn 61: 2.21 0.57 1.79; Zn 64: -2.30 1.11 -1.60; O 163: 1.56 -0.31 -2.80; Ga 33: -2.15 2.64 0.80; O 150: 3.35 -0.88 0.92; O 141: 1.62 -3.18 1.01; O 159: -3.55 -0.52 -1.06; In 1: 1.14 3.41 1.18; Ga 50: -0.03 -0.55 -3.80; O 90: -0.84 3.13 2.09", "about_this_form": ["The perfect film here is a lower form of the cell, to which the search for this defect led."], "O": "atom 157", "is": "a hydroxyl's O", "neighbours_(and_how_many_O_each_metal_has)": "Ga at 2.03 Å (5 O), Zn at 2.04 Å (4 O), In at 2.16 Å (6 O); H at 0.994 Å", "from_the_defect_Å": 0.99, "in_the_perfect_film": "Ga at 1.92 Å (5 O), Zn at 1.96 Å (4 O), Zn at 2.08 Å (4 O), In at 2.11 Å (6 O)", "moved_from_there_Å": 1.15, "initial-state_shift_in_r²SCAN_eV": 1.14, "of_which_the_change_from_the_perfect_film_eV": 1.01, "absorption_in_the_perfect_film": {"cross-section_in_Mb_at_every_0.5_eV_from_528_eV": {"r²SCAN, whole hole": "0.00 0.00 0.00 0.00 0.00 0.00 0.01 0.04 0.13 0.28 0.46 0.68 1.02 1.28 1.10 0.89 0.78 0.68 0.59 0.53 0.53 0.62 0.67 0.69 0.77 0.79 0.72 0.67 0.66 0.60 0.51 0.42 0.36 0.31 0.28 0.30 0.34 0.39 0.39 0.37 0.36", "r²SCAN, half a hole": "0.00 0.00 0.00 0.00 0.00 0.01 0.03 0.09 0.17 0.28 0.38 0.53 0.91 1.17 1.16 1.11 0.99 0.81 0.66 0.58 0.61 0.67 0.72 0.82 0.92 0.92 0.90 0.94 0.88 0.76 0.65 0.54 0.44 0.37 0.37 0.40 0.44 0.45 0.43 0.41 0.42", "LAK, whole hole": "0.00 0.00 0.00 0.00 0.00 0.00 0.01 0.05 0.15 0.30 0.47 0.71 1.09 1.26 1.02 0.85 0.75 0.65 0.55 0.48 0.50 0.58 0.62 0.65 0.73 0.75 0.69 0.66 0.65 0.58 0.50 0.43 0.37 0.30 0.27 0.30 0.35 0.39 0.38 0.36 0.35"}, "peaks_in_eV_(and_Mb)": {"r²SCAN, whole hole": "534.5 (1.28), 540.3 (0.80)", "r²SCAN, half a hole": "534.6 (1.18), 541.5 (0.94), 546.3 (0.46)", "LAK, whole hole": "534.4 (1.27), 540.3 (0.76), 546.6 (0.39)"}, "edge_eV": {"r²SCAN, whole hole": 532.42, "r²SCAN, half a hole": 532.36, "LAK, whole hole": 532.36}, "mean_energy_eV": {"r²SCAN, whole hole": 538.95, "r²SCAN, half a hole": 539.28, "LAK, whole hole": 538.93}}, "absorption_with_the_defect": {"cross-section_in_Mb_at_every_0.5_eV_from_528_eV": {"r²SCAN, whole hole": "0.00 0.00 0.00 0.00 0.00 0.00 0.00 0.00 0.00 0.00 0.02 0.08 0.19 0.35 0.55 0.78 0.94 1.05 1.09 1.06 1.25 1.38 1.26 1.02 0.94 1.03 1.04 0.85 0.66 0.57 0.52 0.46 0.39 0.34 0.32 0.31 0.30 0.30 0.30 0.29 0.29", "r²SCAN, half a hole": "0.00 0.00 0.00 0.00 0.00 0.00 0.00 0.00 0.00 0.02 0.05 0.11 0.20 0.31 0.46 0.64 0.73 0.74 0.69 0.64 0.68 0.93 1.25 1.34 1.43 1.57 1.51 1.23 1.04 0.94 0.85 0.72 0.57 0.48 0.44 0.41 0.39 0.38 0.36 0.36 0.35", "LAK, whole hole": "0.00 0.00 0.00 0.00 0.00 0.00 0.00 0.00 0.00 0.00 0.02 0.07 0.17 0.32 0.51 0.74 0.95 1.10 1.17 1.11 1.21 1.30 1.15 0.94 0.88 0.97 1.00 0.86 0.66 0.57 0.52 0.47 0.40 0.34 0.32 0.30 0.29 0.30 0.30 0.29 0.29"}, "peaks_in_eV_(and_Mb)": {"r²SCAN, whole hole": "536.8 (1.10), 538.5 (1.38), 540.8 (1.06)", "r²SCAN, half a hole": "536.4 (0.74), 540.6 (1.59)", "LAK, whole hole": "536.9 (1.18), 538.4 (1.31), 540.8 (1.01)"}, "edge_eV": {"r²SCAN, whole hole": 534.19, "r²SCAN, half a hole": 534.24, "LAK, whole hole": 534.28}, "mean_energy_eV": {"r²SCAN, whole hole": 539.73, "r²SCAN, half a hole": 540.51, "LAK, whole hole": 539.75}}, "change_from_the_perfect_film_eV": {"edge": {"r²SCAN, whole hole": 1.77, "r²SCAN, half a hole": 1.88, "LAK, whole hole": 1.93}, "mean energy": {"r²SCAN, whole hole": 0.78, "r²SCAN, half a hole": 1.23, "LAK, whole hole": 0.82}}, "run_times": ["r²SCAN ground state, with core levels and field gradients, in VASP, 2 runs (171 to 172 atoms): 611 to 1,100 s each on 16 vCPUs (AMD EPYC, Intel Xeon).", "r²SCAN single point with a core hole, and its absorption at that density, in VASP, 2 runs (171 to 172 atoms): 2,570 to 3,692 s each on 16 vCPUs (AMD EPYC).", "r²SCAN single point with half a core hole, and its absorption at that density, in VASP, 2 runs (171 to 172 atoms): 2,130 to 2,594 s each on 16 vCPUs (AMD EPYC, Intel Xeon).", "LAK single point with a core hole, and its absorption at that density, in VASP, 2 runs (171 to 172 atoms): 2,502 to 3,257 s each on 16 vCPUs (AMD EPYC, Intel Xeon).", "LAK ground state, with core levels and field gradients, in VASP, 2 runs (171 to 172 atoms): 781 to 871 s each on 16 vCPUs (Intel Xeon)."]}